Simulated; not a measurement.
{"series": "A molecule breaks one of a surface atom's bonds (the proton's relay: none; the surface: Si(111), with one H on each top Si atom; the site: 1; the bond: to *Si (a back bond); the atom's end groups: Cl₃; the atom's bonds to the solid: 1; the added atom: Ge)", "what_changes": "the etchant", "about": "These values are gathered from the members' own records, and the series may have further members that aren't given here. A pair of members is compared in the methods that have both. The methods disagree on it if two put it in opposite orders, each by more than any stated margin, and it's otherwise too close to tell if one is within that margin. Signs are counted likewise. A percentage is null where the mean size is within the margin. Agreement between methods doesn't show that they're right.", "quantities": [{"quantity": "the barrier from the lowest earlier minimum on the surface to the saddle, in eV", "methods_and_checks": ["Plane-wave PAW DFT on slabs in VASP 6.6.1, with no zero-point terms. A learned potential proposed the structures, r²SCAN+rVV10 converged them, and any other method is a single point on those. Where 17 saddles from the same search were set against experiments, mostly for small molecules on silicon and metals, r²SCAN+rVV10's energy from the gas was off by 0.38 eV on average (70% of their mean size), and too low in 16. Against seven measured activation energies of eliminations from silanes, halodisilanes and germanes in the gas, r²SCAN+rVV10 with zero-point terms was off by 0.18 eV on average (8%), and missed our mark on the changes between like reactions (0.28 eV off, or about 100% of their mean size). On those molecules ωB97M-V (7%) and CCSD(T) (5%) met our marks. The highest step of one atom's removal didn't predict the measured activation energies of eight whole etches of Si and SiO₂, and missed our mark. Three of those, all by halogens or their atoms, had a stage for which no path to a stable product was found, and the other five were off by 0.8 eV on average (about 80%). These checks, and any counts of repeated searches, are from calculations in our DFT code, another code. The quickest 26 of 28 steps that were searched afresh in both codes had the same sort of outcome, though in one a search found only a part of the path. Their r²SCAN+rVV10 barriers and other energies differed by a mean 0.018 eV (under 2%), and by at most 0.05 eV but for two reaction energies (0.13 and 0.28 eV), whose searches probably found different products. The other 2 weren't compared. RPBE has no dispersion term, so can put a state that dispersion binds, as it does a large adsorbed molecule, far too high. The methods' agreement is therefore also counted without it. A value “on a cluster” is a hybrid's on the slab, corrected to the named method on a cluster that is cut from it, and so isn't independent of that hybrid's."], "members": [{"member": "HCl", "r²SCAN+rVV10": 2.4, "CCSD(T) on a cluster": 2.81, "HSE06-D3(BJ)": 2.56, "rev-vdW-DF2": 2.28, "RPBE": 2.49, "ωB97M-V on a cluster": 2.77}, {"member": "H₂O", "r²SCAN+rVV10": 2.4, "CCSD(T) on a cluster": 2.76, "HSE06-D3(BJ)": 2.55, "rev-vdW-DF2": 2.31, "RPBE": 2.26, "ωB97M-V on a cluster": 2.69}], "agreement": {"margin": 0.03, "all methods but CCSD(T) on a cluster and RPBE and ωB97M-V on a cluster": {"on_each_member's_sign": {"agree": 2, "disagree": 0}, "on_each_pair's_order": {"agree": 0, "disagree": 0, "too_close_to_tell": 1}}, "all methods": {"on_each_member's_sign": {"agree": 2, "disagree": 0}, "on_each_pair's_order": {"agree": 0, "disagree": 0, "too_close_to_tell": 1}}, "HSE06-D3(BJ) against r²SCAN+rVV10": {"on_each_member's_sign": {"agree": 2, "disagree": 0}, "on_each_pair's_order": {"agree": 0, "disagree": 0, "too_close_to_tell": 1}, "mean_difference": 0.155, "mean_absolute_difference_as_percent_of_the_mean_size": 6.5, "mean_absolute_difference_in_changes_between_members_as_percent_of_their_mean_size": null}, "rev-vdW-DF2 against r²SCAN+rVV10": {"on_each_member's_sign": {"agree": 2, "disagree": 0}, "on_each_pair's_order": {"agree": 0, "disagree": 0, "too_close_to_tell": 1}, "mean_difference": -0.105, "mean_absolute_difference_as_percent_of_the_mean_size": 4.4, "mean_absolute_difference_in_changes_between_members_as_percent_of_their_mean_size": null}, "CCSD(T) on a cluster against r²SCAN+rVV10": {"on_each_member's_sign": {"agree": 2, "disagree": 0}, "on_each_pair's_order": {"agree": 0, "disagree": 0, "too_close_to_tell": 1}, "mean_difference": 0.385, "mean_absolute_difference_as_percent_of_the_mean_size": 16.0, "mean_absolute_difference_in_changes_between_members_as_percent_of_their_mean_size": null}, "RPBE against r²SCAN+rVV10": {"on_each_member's_sign": {"agree": 2, "disagree": 0}, "on_each_pair's_order": {"agree": 0, "disagree": 0, "too_close_to_tell": 1}, "mean_difference": -0.025, "mean_absolute_difference_as_percent_of_the_mean_size": 4.8, "mean_absolute_difference_in_changes_between_members_as_percent_of_their_mean_size": null}, "ωB97M-V on a cluster against r²SCAN+rVV10": {"on_each_member's_sign": {"agree": 2, "disagree": 0}, "on_each_pair's_order": {"agree": 0, "disagree": 0, "too_close_to_tell": 1}, "mean_difference": 0.33, "mean_absolute_difference_as_percent_of_the_mean_size": 13.8, "mean_absolute_difference_in_changes_between_members_as_percent_of_their_mean_size": null}}}, {"quantity": "the largest rise on the whole way from the reactants to the products, any desorption included, in eV", "methods_and_checks": ["Plane-wave PAW DFT on slabs in VASP 6.6.1, with no zero-point terms. A learned potential proposed the structures, r²SCAN+rVV10 converged them, and any other method is a single point on those. Where 17 saddles from the same search were set against experiments, mostly for small molecules on silicon and metals, r²SCAN+rVV10's energy from the gas was off by 0.38 eV on average (70% of their mean size), and too low in 16. Against seven measured activation energies of eliminations from silanes, halodisilanes and germanes in the gas, r²SCAN+rVV10 with zero-point terms was off by 0.18 eV on average (8%), and missed our mark on the changes between like reactions (0.28 eV off, or about 100% of their mean size). On those molecules ωB97M-V (7%) and CCSD(T) (5%) met our marks. The highest step of one atom's removal didn't predict the measured activation energies of eight whole etches of Si and SiO₂, and missed our mark. Three of those, all by halogens or their atoms, had a stage for which no path to a stable product was found, and the other five were off by 0.8 eV on average (about 80%). These checks, and any counts of repeated searches, are from calculations in our DFT code, another code. The quickest 26 of 28 steps that were searched afresh in both codes had the same sort of outcome, though in one a search found only a part of the path. Their r²SCAN+rVV10 barriers and other energies differed by a mean 0.018 eV (under 2%), and by at most 0.05 eV but for two reaction energies (0.13 and 0.28 eV), whose searches probably found different products. The other 2 weren't compared. RPBE has no dispersion term, so can put a state that dispersion binds, as it does a large adsorbed molecule, far too high. The methods' agreement is therefore also counted without it. A value “on a cluster” is a hybrid's on the slab, corrected to the named method on a cluster that is cut from it, and so isn't independent of that hybrid's."], "members": [{"member": "HCl", "r²SCAN+rVV10": 2.4, "CCSD(T) on a cluster": 2.81, "HSE06-D3(BJ)": 2.56, "rev-vdW-DF2": 2.28, "RPBE": 2.53, "ωB97M-V on a cluster": 2.77}, {"member": "H₂O", "r²SCAN+rVV10": 2.4, "CCSD(T) on a cluster": 2.76, "HSE06-D3(BJ)": 2.55, "rev-vdW-DF2": 2.31, "RPBE": 2.26, "ωB97M-V on a cluster": 2.69}], "agreement": {"margin": 0.03, "all methods but CCSD(T) on a cluster and RPBE and ωB97M-V on a cluster": {"on_each_member's_sign": {"agree": 2, "disagree": 0}, "on_each_pair's_order": {"agree": 0, "disagree": 0, "too_close_to_tell": 1}}, "all methods": {"on_each_member's_sign": {"agree": 2, "disagree": 0}, "on_each_pair's_order": {"agree": 0, "disagree": 0, "too_close_to_tell": 1}}, "HSE06-D3(BJ) against r²SCAN+rVV10": {"on_each_member's_sign": {"agree": 2, "disagree": 0}, "on_each_pair's_order": {"agree": 0, "disagree": 0, "too_close_to_tell": 1}, "mean_difference": 0.155, "mean_absolute_difference_as_percent_of_the_mean_size": 6.5, "mean_absolute_difference_in_changes_between_members_as_percent_of_their_mean_size": null}, "rev-vdW-DF2 against r²SCAN+rVV10": {"on_each_member's_sign": {"agree": 2, "disagree": 0}, "on_each_pair's_order": {"agree": 0, "disagree": 0, "too_close_to_tell": 1}, "mean_difference": -0.105, "mean_absolute_difference_as_percent_of_the_mean_size": 4.4, "mean_absolute_difference_in_changes_between_members_as_percent_of_their_mean_size": null}, "CCSD(T) on a cluster against r²SCAN+rVV10": {"on_each_member's_sign": {"agree": 2, "disagree": 0}, "on_each_pair's_order": {"agree": 0, "disagree": 0, "too_close_to_tell": 1}, "mean_difference": 0.385, "mean_absolute_difference_as_percent_of_the_mean_size": 16.0, "mean_absolute_difference_in_changes_between_members_as_percent_of_their_mean_size": null}, "RPBE against r²SCAN+rVV10": {"on_each_member's_sign": {"agree": 2, "disagree": 0}, "on_each_pair's_order": {"agree": 0, "disagree": 0, "too_close_to_tell": 1}, "mean_difference": -0.005, "mean_absolute_difference_as_percent_of_the_mean_size": 5.6, "mean_absolute_difference_in_changes_between_members_as_percent_of_their_mean_size": null}, "ωB97M-V on a cluster against r²SCAN+rVV10": {"on_each_member's_sign": {"agree": 2, "disagree": 0}, "on_each_pair's_order": {"agree": 0, "disagree": 0, "too_close_to_tell": 1}, "mean_difference": 0.33, "mean_absolute_difference_as_percent_of_the_mean_size": 13.8, "mean_absolute_difference_in_changes_between_members_as_percent_of_their_mean_size": null}}}, {"quantity": "the saddle's energy from the gas, in eV", "methods_and_checks": ["Plane-wave PAW DFT on slabs in VASP 6.6.1, with no zero-point terms. A learned potential proposed the structures, r²SCAN+rVV10 converged them, and any other method is a single point on those. Where 17 saddles from the same search were set against experiments, mostly for small molecules on silicon and metals, r²SCAN+rVV10's energy from the gas was off by 0.38 eV on average (70% of their mean size), and too low in 16. Against seven measured activation energies of eliminations from silanes, halodisilanes and germanes in the gas, r²SCAN+rVV10 with zero-point terms was off by 0.18 eV on average (8%), and missed our mark on the changes between like reactions (0.28 eV off, or about 100% of their mean size). On those molecules ωB97M-V (7%) and CCSD(T) (5%) met our marks. The highest step of one atom's removal didn't predict the measured activation energies of eight whole etches of Si and SiO₂, and missed our mark. Three of those, all by halogens or their atoms, had a stage for which no path to a stable product was found, and the other five were off by 0.8 eV on average (about 80%). These checks, and any counts of repeated searches, are from calculations in our DFT code, another code. The quickest 26 of 28 steps that were searched afresh in both codes had the same sort of outcome, though in one a search found only a part of the path. Their r²SCAN+rVV10 barriers and other energies differed by a mean 0.018 eV (under 2%), and by at most 0.05 eV but for two reaction energies (0.13 and 0.28 eV), whose searches probably found different products. The other 2 weren't compared. RPBE has no dispersion term, so can put a state that dispersion binds, as it does a large adsorbed molecule, far too high. The methods' agreement is therefore also counted without it. A value “on a cluster” is a hybrid's on the slab, corrected to the named method on a cluster that is cut from it, and so isn't independent of that hybrid's."], "members": [{"member": "HCl", "r²SCAN+rVV10": 2.16, "CCSD(T) on a cluster": 2.59, "HSE06-D3(BJ)": 2.3, "rev-vdW-DF2": 2.04, "RPBE": 2.53, "ωB97M-V on a cluster": 2.53}, {"member": "H₂O", "r²SCAN+rVV10": 2.13, "CCSD(T) on a cluster": 2.55, "HSE06-D3(BJ)": 2.32, "rev-vdW-DF2": 2.08, "RPBE": 2.28, "ωB97M-V on a cluster": 2.47}], "agreement": {"margin": 0.03, "all methods but CCSD(T) on a cluster and RPBE and ωB97M-V on a cluster": {"on_each_member's_sign": {"agree": 2, "disagree": 0}, "on_each_pair's_order": {"agree": 0, "disagree": 0, "too_close_to_tell": 1}}, "all methods": {"on_each_member's_sign": {"agree": 2, "disagree": 0}, "on_each_pair's_order": {"agree": 0, "disagree": 1}}, "HSE06-D3(BJ) against r²SCAN+rVV10": {"on_each_member's_sign": {"agree": 2, "disagree": 0}, "on_each_pair's_order": {"agree": 0, "disagree": 0, "too_close_to_tell": 1}, "mean_difference": 0.165, "mean_absolute_difference_as_percent_of_the_mean_size": 7.7, "mean_absolute_difference_in_changes_between_members_as_percent_of_their_mean_size": 166.7}, "rev-vdW-DF2 against r²SCAN+rVV10": {"on_each_member's_sign": {"agree": 2, "disagree": 0}, "on_each_pair's_order": {"agree": 0, "disagree": 0, "too_close_to_tell": 1}, "mean_difference": -0.085, "mean_absolute_difference_as_percent_of_the_mean_size": 4.0, "mean_absolute_difference_in_changes_between_members_as_percent_of_their_mean_size": 233.3}, "CCSD(T) on a cluster against r²SCAN+rVV10": {"on_each_member's_sign": {"agree": 2, "disagree": 0}, "on_each_pair's_order": {"agree": 0, "disagree": 0, "too_close_to_tell": 1}, "mean_difference": 0.425, "mean_absolute_difference_as_percent_of_the_mean_size": 19.8, "mean_absolute_difference_in_changes_between_members_as_percent_of_their_mean_size": 33.3}, "RPBE against r²SCAN+rVV10": {"on_each_member's_sign": {"agree": 2, "disagree": 0}, "on_each_pair's_order": {"agree": 0, "disagree": 0, "too_close_to_tell": 1}, "mean_difference": 0.26, "mean_absolute_difference_as_percent_of_the_mean_size": 12.1, "mean_absolute_difference_in_changes_between_members_as_percent_of_their_mean_size": 733.3}, "ωB97M-V on a cluster against r²SCAN+rVV10": {"on_each_member's_sign": {"agree": 2, "disagree": 0}, "on_each_pair's_order": {"agree": 0, "disagree": 0, "too_close_to_tell": 1}, "mean_difference": 0.355, "mean_absolute_difference_as_percent_of_the_mean_size": 16.6, "mean_absolute_difference_in_changes_between_members_as_percent_of_their_mean_size": 100.0}}}, {"quantity": "the adsorption energy, in eV", "methods_and_checks": ["Plane-wave PAW DFT on slabs in VASP 6.6.1, with no zero-point terms. A learned potential proposed the structures, r²SCAN+rVV10 converged them, and any other method is a single point on those. Where 17 saddles from the same search were set against experiments, mostly for small molecules on silicon and metals, r²SCAN+rVV10's energy from the gas was off by 0.38 eV on average (70% of their mean size), and too low in 16. Against seven measured activation energies of eliminations from silanes, halodisilanes and germanes in the gas, r²SCAN+rVV10 with zero-point terms was off by 0.18 eV on average (8%), and missed our mark on the changes between like reactions (0.28 eV off, or about 100% of their mean size). On those molecules ωB97M-V (7%) and CCSD(T) (5%) met our marks. The highest step of one atom's removal didn't predict the measured activation energies of eight whole etches of Si and SiO₂, and missed our mark. Three of those, all by halogens or their atoms, had a stage for which no path to a stable product was found, and the other five were off by 0.8 eV on average (about 80%). These checks, and any counts of repeated searches, are from calculations in our DFT code, another code. The quickest 26 of 28 steps that were searched afresh in both codes had the same sort of outcome, though in one a search found only a part of the path. Their r²SCAN+rVV10 barriers and other energies differed by a mean 0.018 eV (under 2%), and by at most 0.05 eV but for two reaction energies (0.13 and 0.28 eV), whose searches probably found different products. The other 2 weren't compared. RPBE has no dispersion term, so can put a state that dispersion binds, as it does a large adsorbed molecule, far too high. The methods' agreement is therefore also counted without it. A value “on a cluster” is a hybrid's on the slab, corrected to the named method on a cluster that is cut from it, and so isn't independent of that hybrid's."], "members": [{"member": "HCl", "r²SCAN+rVV10": -0.23, "CCSD(T) on a cluster": -0.22, "HSE06-D3(BJ)": -0.26, "rev-vdW-DF2": -0.24, "RPBE": 0.04, "ωB97M-V on a cluster": -0.23}, {"member": "H₂O", "r²SCAN+rVV10": -0.26, "CCSD(T) on a cluster": -0.2, "HSE06-D3(BJ)": -0.23, "rev-vdW-DF2": -0.24, "RPBE": 0.02, "ωB97M-V on a cluster": -0.23}], "agreement": {"margin": 0.03, "all methods but CCSD(T) on a cluster and RPBE and ωB97M-V on a cluster": {"on_each_member's_sign": {"agree": 2, "disagree": 0}, "on_each_pair's_order": {"agree": 0, "disagree": 0, "too_close_to_tell": 1}}, "all methods": {"on_each_member's_sign": {"agree": 0, "disagree": 1, "too_close_to_tell": 1}, "on_each_pair's_order": {"agree": 0, "disagree": 0, "too_close_to_tell": 1}}, "HSE06-D3(BJ) against r²SCAN+rVV10": {"on_each_member's_sign": {"agree": 2, "disagree": 0}, "on_each_pair's_order": {"agree": 0, "disagree": 0, "too_close_to_tell": 1}, "mean_difference": 0.0, "mean_absolute_difference_as_percent_of_the_mean_size": 12.2, "mean_absolute_difference_in_changes_between_members_as_percent_of_their_mean_size": null}, "rev-vdW-DF2 against r²SCAN+rVV10": {"on_each_member's_sign": {"agree": 2, "disagree": 0}, "on_each_pair's_order": {"agree": 0, "disagree": 0, "too_close_to_tell": 1}, "mean_difference": 0.005, "mean_absolute_difference_as_percent_of_the_mean_size": 6.1, "mean_absolute_difference_in_changes_between_members_as_percent_of_their_mean_size": null}, "CCSD(T) on a cluster against r²SCAN+rVV10": {"on_each_member's_sign": {"agree": 2, "disagree": 0}, "on_each_pair's_order": {"agree": 0, "disagree": 0, "too_close_to_tell": 1}, "mean_difference": 0.035, "mean_absolute_difference_as_percent_of_the_mean_size": 14.3, "mean_absolute_difference_in_changes_between_members_as_percent_of_their_mean_size": null}, "RPBE against r²SCAN+rVV10": {"on_each_member's_sign": {"agree": 0, "disagree": 1, "too_close_to_tell": 1}, "on_each_pair's_order": {"agree": 0, "disagree": 0, "too_close_to_tell": 1}, "mean_difference": 0.275, "mean_absolute_difference_as_percent_of_the_mean_size": 112.2, "mean_absolute_difference_in_changes_between_members_as_percent_of_their_mean_size": null}, "ωB97M-V on a cluster against r²SCAN+rVV10": {"on_each_member's_sign": {"agree": 2, "disagree": 0}, "on_each_pair's_order": {"agree": 0, "disagree": 0, "too_close_to_tell": 1}, "mean_difference": 0.015, "mean_absolute_difference_as_percent_of_the_mean_size": 6.1, "mean_absolute_difference_in_changes_between_members_as_percent_of_their_mean_size": null}}}, {"quantity": "the reaction energy, in eV", "methods_and_checks": ["Plane-wave PAW DFT on slabs in VASP 6.6.1, with no zero-point terms. A learned potential proposed the structures, r²SCAN+rVV10 converged them, and any other method is a single point on those. Where 17 saddles from the same search were set against experiments, mostly for small molecules on silicon and metals, r²SCAN+rVV10's energy from the gas was off by 0.38 eV on average (70% of their mean size), and too low in 16. Against seven measured activation energies of eliminations from silanes, halodisilanes and germanes in the gas, r²SCAN+rVV10 with zero-point terms was off by 0.18 eV on average (8%), and missed our mark on the changes between like reactions (0.28 eV off, or about 100% of their mean size). On those molecules ωB97M-V (7%) and CCSD(T) (5%) met our marks. The highest step of one atom's removal didn't predict the measured activation energies of eight whole etches of Si and SiO₂, and missed our mark. Three of those, all by halogens or their atoms, had a stage for which no path to a stable product was found, and the other five were off by 0.8 eV on average (about 80%). These checks, and any counts of repeated searches, are from calculations in our DFT code, another code. The quickest 26 of 28 steps that were searched afresh in both codes had the same sort of outcome, though in one a search found only a part of the path. Their r²SCAN+rVV10 barriers and other energies differed by a mean 0.018 eV (under 2%), and by at most 0.05 eV but for two reaction energies (0.13 and 0.28 eV), whose searches probably found different products. The other 2 weren't compared. RPBE has no dispersion term, so can put a state that dispersion binds, as it does a large adsorbed molecule, far too high. The methods' agreement is therefore also counted without it. A value “on a cluster” is a hybrid's on the slab, corrected to the named method on a cluster that is cut from it, and so isn't independent of that hybrid's."], "members": [{"member": "HCl", "r²SCAN+rVV10": 0.18, "CCSD(T) on a cluster": 0.34, "HSE06-D3(BJ)": 0.46, "rev-vdW-DF2": 0.31, "RPBE": -0.32, "ωB97M-V on a cluster": 0.32}, {"member": "H₂O", "r²SCAN+rVV10": 0.5, "CCSD(T) on a cluster": 0.63, "HSE06-D3(BJ)": 0.83, "rev-vdW-DF2": 0.64, "RPBE": 0.02, "ωB97M-V on a cluster": 0.64}], "agreement": {"margin": 0.03, "all methods but CCSD(T) on a cluster and RPBE and ωB97M-V on a cluster": {"on_each_member's_sign": {"agree": 2, "disagree": 0}, "on_each_pair's_order": {"agree": 1, "disagree": 0}}, "all methods": {"on_each_member's_sign": {"agree": 0, "disagree": 1, "too_close_to_tell": 1}, "on_each_pair's_order": {"agree": 1, "disagree": 0}}, "HSE06-D3(BJ) against r²SCAN+rVV10": {"on_each_member's_sign": {"agree": 2, "disagree": 0}, "on_each_pair's_order": {"agree": 1, "disagree": 0}, "mean_difference": 0.305, "mean_absolute_difference_as_percent_of_the_mean_size": 89.7, "mean_absolute_difference_in_changes_between_members_as_percent_of_their_mean_size": 15.6}, "rev-vdW-DF2 against r²SCAN+rVV10": {"on_each_member's_sign": {"agree": 2, "disagree": 0}, "on_each_pair's_order": {"agree": 1, "disagree": 0}, "mean_difference": 0.135, "mean_absolute_difference_as_percent_of_the_mean_size": 39.7, "mean_absolute_difference_in_changes_between_members_as_percent_of_their_mean_size": 3.1}, "CCSD(T) on a cluster against r²SCAN+rVV10": {"on_each_member's_sign": {"agree": 2, "disagree": 0}, "on_each_pair's_order": {"agree": 1, "disagree": 0}, "mean_difference": 0.145, "mean_absolute_difference_as_percent_of_the_mean_size": 42.6, "mean_absolute_difference_in_changes_between_members_as_percent_of_their_mean_size": 9.4}, "RPBE against r²SCAN+rVV10": {"on_each_member's_sign": {"agree": 0, "disagree": 1, "too_close_to_tell": 1}, "on_each_pair's_order": {"agree": 1, "disagree": 0}, "mean_difference": -0.49, "mean_absolute_difference_as_percent_of_the_mean_size": 144.1, "mean_absolute_difference_in_changes_between_members_as_percent_of_their_mean_size": 6.3}, "ωB97M-V on a cluster against r²SCAN+rVV10": {"on_each_member's_sign": {"agree": 2, "disagree": 0}, "on_each_pair's_order": {"agree": 1, "disagree": 0}, "mean_difference": 0.14, "mean_absolute_difference_as_percent_of_the_mean_size": 41.2, "mean_absolute_difference_in_changes_between_members_as_percent_of_their_mean_size": 0.0}}}]}